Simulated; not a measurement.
{"formula": "V5Ru2Ir", "space_group": "I4/mmm", "property": "Mössbauer parameters", "of": {"nucleus": "99Ru"}, "method": {"name": "r²SCAN", "program": "dft", "known_error": "In our tests its isomer shifts missed 11 measured ones by 0.06 mm/s on average, of a range of 1.9."}, "notes": ["The parameters are for atoms at rest. Velocities are for the γ ray of 89.4 keV. The coupling is eQVzz, for the excited level's tabulated quadrupole moment Q of +231 mb (Stone, IAEA, INDC(NDS)-0833, 2021).", "The hyperfine field rests on the calculated magnetic order, leaves out its orbital and dipolar parts, which can be as large, and isn't given as a value. In our tests on two oxides, with parallel spins, it was 0.9 and 2.9 times the measured one.", "The isomer shift is against Ru metal, from the density at the nucleus by a straight line that is fitted to the measured shifts of 11 sites. Four of those are complex ions, which we calculated in salts of our own choice. We haven't compared this nucleus's calculated couplings with measured ones.", "Spin–orbit coupling is left out, which can move the gradients at and beside Ir. In our tests it moved some heavy elements' by next to nothing, and Bi's in Bi₂Se₃ by over half.", "The gradients are those of the magnetic state, whose order, uneven filling of the orbitals or slight distortion can give a site a gradient or an asymmetry that the structure's symmetry forbids.", "The remaining notes are on the crystal's structure and ground state.", "r²SCAN can give a metal moments that are too large, or that the real one lacks, and can choose the wrong order."], "structure": {"cell": {"a": 4.229, "c": 11.982}, "sites": [["V", "2a", 0, 0, 0], ["V", "8g", 0, 0.5, 0.1243], ["Ru", "4e", 0, 0, 0.2511], ["Ir", "2b", 0, 0, 0.5]], "relaxed_in": "r²SCAN", "starting_structure": "a calculated one from the Alexandria database"}, "values": {"sites": {"Ru": {"isomer_shift_mm_per_s": 0.08, "quadrupole_coupling_mm_per_s": -0.04, "Vzz_1e21_V_per_m2": -0.46, "asymmetry": 0, "Vzz_axis": "along c", "contact_hyperfine_field_T": null}}}, "ground_state": {"method": "r²SCAN", "program": "dft", "energy_above_hull_meV_per_atom": 47, "magnetic_order": "ferrimagnetic"}, "notes_on_the_results": {"notes": ["At Ru the calculation gives a contact hyperfine field of −4.6 T, counted as positive along the crystal's net spin moment.", "By Löwdin's projections, Ru's d orbitals hold 7.36 electrons, and dxy + dx²−y² − (dxz + dyz)/2 − dz² is +0.01, with z along the axis of Vzz. These counts move charge from anions to cations, so they compare only between sites with like neighbours, and to about 0.03 electron. A positive imbalance makes Vzz more positive, but uneven p orbitals, which aren't counted, often outweigh it."]}, "run_times": {"this_property": ["r²SCAN single point with electric field gradients, 2 runs (8 atoms, spin-polarised): 43 s (1,728 k-points) and 66 s (4,000 k-points) on 16 vCPUs (AMD EPYC).", "r²SCAN single point (8 atoms, 864 k-points, spin-polarised): 63 s on 4 vCPUs (AMD EPYC).", "Together these used 33 vCPU-minutes."]}}